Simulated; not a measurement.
{"formula": "ZrTiFe4", "space_group": "F-43m", "property": "electric field gradients and quadrupole couplings", "method": {"name": "r²SCAN", "program": "dft", "known_error": "In our tests on 74 crystals, none a known magnet or with a U, 83 quadrupole couplings lay typically 10% from the measured ones, but small ones can be far off, and in four salts with nearly degenerate d orbitals Fe's Mössbauer splittings were mostly 1.6 to 3 times too large."}, "notes": ["The gradients are for atoms at rest. Vzz is the tensor's principal value of largest size.", "The gradients are those of the magnetic state, whose order, uneven filling of the orbitals or slight distortion can give a site a gradient or an asymmetry that the structure's symmetry forbids. Where it makes a site's atoms differ, the largest is given.", "The remaining notes are on the crystal's structure and ground state.", "r²SCAN can give a metal moments that are too large, or that the real one lacks, and can choose the wrong order."], "caution": "The crystal's structure or ground state is in some doubt; see the notes after the results.", "values": {"sites": {"Zr": {"Vzz_1e21_V_per_m2": 0.0}, "Ti": {"Vzz_1e21_V_per_m2": 0.0}, "Fe": {"Vzz_1e21_V_per_m2": -6.08, "asymmetry": 0.0, "Vzz_axis": "along ⟨111⟩"}}}, "structure": {"cell": {"a": 6.97}, "sites": [["Zr", "4a", 0, 0, 0], ["Ti", "4c", 0.25, 0.25, 0.25], ["Fe", "16e", 0.6247, 0.6247, 0.6247]], "relaxed_in": "r²SCAN", "starting_structure": "a calculated one from the Alexandria database"}, "ground_state": {"method": "r²SCAN", "program": "dft", "energy_above_hull_meV_per_atom": 0, "magnetic_order": "ferrimagnetic"}, "notes_on_the_results": {"notes": ["Among the atoms of Fe, Vzz lies along 4 different directions.", "By Löwdin's projections, Fe's d orbitals hold 6.77 electrons, and dxy + dx²−y² − (dxz + dyz)/2 − dz² is −0.08, with z along the axis of Vzz. These counts move charge from anions to cations, so they compare only between sites with like neighbours, and to about 0.03 electron. A positive imbalance makes Vzz more positive, but uneven p orbitals, which aren't counted, often outweigh it.", "The remaining notes are on the crystal's structure and ground state.", "Learned potentials relaxed some other structures of this formula and put them higher, and DFT didn't calculate them, so one may still be lower."]}, "run_times": {"this_property": ["r²SCAN single point with electric field gradients (6 atoms, 17×17×17 k-mesh, spin-polarised): 33 s on 16 vCPUs (AMD EPYC).", "r²SCAN single point with electric field gradients (6 atoms, 13×13×13 k-mesh, spin-polarised): 51 s on 4 vCPUs (AMD EPYC).", "r²SCAN single point (6 atoms, 1,024 k-points, spin-polarised): 39 s on 4 vCPUs (AMD EPYC).", "Together these used 15 vCPU-minutes."]}}